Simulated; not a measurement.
{"formula": "MgHg4S5", "space_group": "I-4m2", "property": "band gap", "method": {"name": "HSE06, without phonons or spin–orbit coupling, but for the values that name the coupling", "program": "dft"}, "notes": ["The change that spin–orbit coupling makes to the gap is from HSE06 made self-consistent with it.", "The remaining notes are on the crystal's structure and ground state.", "The ground state's two gaps alone don't show whether spin–orbit coupling has inverted the bands."], "values": {"band_gap_eV": 0.96, "gap_type": "direct", "valence_top_at": "Γ", "conduction_bottom_at": "Γ", "least_direct_gap_eV": 0.96, "band_gap_with_spin_orbit_eV": 0.93, "least_direct_gap_with_spin_orbit_eV": 0.93}, "structure": {"cell": {"a": 4.143, "c": 29.059}, "sites": [["Mg", "2a", 0, 0, 0], ["Hg", "4e", 0, 0, 0.1988], ["Hg", "4e", 0, 0, 0.4037], ["S", "2c", 0, 0.5, 0.25], ["S", "4f", 0, 0.5, 0.0448], ["S", "4f", 0, 0.5, 0.6476]], "relaxed_in": "r²SCAN+rVV10", "starting_structure": "a calculated one, made by putting other elements into a structure from the Materials Project or the Crystallography Open Database and relaxing it with the learned potential PET-OMat"}, "ground_state": {"method": "r²SCAN+rVV10", "program": "dft", "energy_above_hull_meV_per_atom": 50, "band_gap_eV": 0.37, "band_gap_with_spin_orbit_eV": 0.31, "magnetic_order": "none"}, "notes_on_the_results": {"on_the_method": {"known_error": "In our tests on 27 semiconductors to which it gave under 1 eV, HSE06 missed the measured gap by 0.2 eV on average."}}, "run_times": {"this_property": ["HSE06 single point, 2 runs (10 atoms): 35 s (81 k-points) and 61 s (49 k-points) on 16 vCPUs.", "HSE06+SOC single point (10 atoms, 49 k-points): 3.8 min on 16 vCPUs (AMD EPYC).", "Together these used 86 vCPU-minutes."]}}